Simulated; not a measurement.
{"what": "The least recoil energy that knocks Br off a surface, as in sputtering and in the ion step of plasma atomic layer etching", "surface": "Si(111), with one H on each top Si atom, then modified (H replaced by Br: 6 in the cell, or 5.2 per nm²)", "kick": "It's given to the Br atom, along the outward normal.", "series": "Other records change the material, its ending, the modifier, its coverage, the kicked atoms or the angle.", "method": "Born–Oppenheimer molecular dynamics in plane-wave PAW DFT, with r²SCAN in VASP, a cutoff of 400 eV and no dipole correction. It has a shifted 2×2 mesh, Gaussian smearing of 0.08 eV, whose free energy it follows, and the PAW files Br, H and Si.", "search": "The kicked atoms are given one common velocity, and the rest start still, at 0 K. Velocity Verlet moves them on VASP's forces, with no thermostat and a time step that keeps each move under about 0.1 Å. As bonds stretch, the electrons are solved again from spin-polarised starts, and a lower state is taken. A trial near the threshold then goes back to about where that state became the lower. The energy that it still gains is added to the outward motion of the kicked atoms and their ligands. A trial ends once the leading atom has turned back, or has come clear, with whatever it carries, by 2.5 Å more than the covalent radii's sum and at least 4 Å, or by 0.8 Å less once it's over the whole slab and pulled by under 0.2 eV/Å. One that does neither in 1.6 ps or 700 steps, or that nears the slab's next image, counts as not leaving. One that is clear counts as leaving if it has energy to spare. That is its kinetic energy along the normal, less the binding that remains and the numerical drift of the total energy, of which a hot molecule, or one with atoms that weren't kicked, is charged only its rise's share. The binding comes from the slab and the fragment calculated apart, each neutral and as it stands. Kicks are tried until one that takes it off and one that doesn't lie within 6%. That assumes that a stronger kick never does less, which can fail where the atom runs into others or can take them with it. Where that seemed likely, a weaker kick was tried too.", "limits": "This is one site and one direction, and counts only the first flight. What leaves is taken to be neutral, and the electrons stay in their lowest state that was found. Their total spin is free to change, which a real flight may be too quick for, and would then cost more. There are no vibrations, which would spread the threshold, and no spin–orbit coupling, which would lower it for a heavy open-shell atom. It isn't the ion energy at which sputtering begins, since an ion passes on only part of its energy, and that has to be turned outwards.", "check_against_measurements": "Three thresholds in r²SCAN were checked against electron-beam damage. A threshold's largest part is the energy to free an atom, which was checked by 24 elements' cohesive energies, without zero-point or spin–orbit terms. In r²SCAN those are a mean of 0.36 eV (6%) off, and the differences between elements 0.51 eV (25%), of which 94% have the right sign. The three thresholds meet the marks that were set beforehand, but those differences miss theirs, of 20%, so a comparison between elemental solids is rough. Its bonds to other elements weren't checked.", "slab": "Br₆H₁₂Si₅₄, over 115 Å². The slab was cut from the bulk crystal, with 3 bilayers and an H-capped back. The lowest bilayer and its H are held. The modified layer is the lowest, in r²SCAN+rVV10 in our DFT code, of those that learned potentials proposed after 8,543 trial structures. A plasma leaves a layer that is less ordered, and often thicker. Its lattice is r²SCAN+rVV10's, from our DFT code. Its free atoms were relaxed in r²SCAN in VASP, to a largest force of 0.04 eV/Å.", "threshold_in_r²SCAN": {"eV": 4.65, "between_eV": [4.648, 4.904], "found": "where the spare energy vanishes, by interpolation", "the_Br_leaves_just_above_it_as": "Br", "ratio_to_the_frozen_removal_energy": 1.31}, "the_kicked_atoms": {"about": "In r²SCAN, before the kick. Bonds are judged by distance, up to 1.25 times the covalent radii's sum, but none is counted between a compound's cations, and only one for an H on a non-metal. Bader's charges scatter by about 0.1 e between like atoms, and divide a bond between the host's own atoms unreliably.", "kicked_mass_Da": 79.9, "depth_of_the_Br_under_the_highest_atom_Å": 0.0, "bonds_to_the_rest_Å": {"Br–Si": [2.24]}, "Bader_charges_e": {"the_kicked_Br": -0.65, "mean_of_the_atoms_that_hold_it": {"Si": 0.55}}, "the_slab's_gap_on_these_k_points_eV": 1.39}, "frozen_removal_energy": {"about": "The energy to take the kicked atoms far away with every atom frozen, theirs and the slab's, as single points on the r²SCAN structure. The slab and the free atoms are each neutral, and each the lowest that a few starting spins led to. The other methods start from r²SCAN's electronic states, and only rVV10 has long-range dispersion. Nothing relaxes, so it's more than a desorption energy.", "eV": {"r²SCAN": 3.55, "r²SCAN+rVV10": 3.71, "PBEsol": 3.76, "RPBE": 3.11, "HSE06": 3.46}, "the_methods": "agree that it costs energy", "spread_eV": 0.65, "spread_%_of_r²SCAN's": 18.4, "moments_in_r²SCAN_μB": {"free Br": 1, "the slab that is left": 1.0}}, "trials_in_r²SCAN": [{"kick_eV": 4.648, "outcome": "Br comes clear, but would fall back", "after_fs": 153, "steps_calculated": 74, "highest_rise_Å": 2.74, "kinetic_energy_along_the_normal_eV": 0.36, "binding_that_remains_eV": 0.34, "spare_eV": 0.0, "gained_by_changes_of_spin_state_eV": 0.03, "drift_of_the_total_energy_%_of_the_kick": 0.6}, {"kick_eV": 4.904, "outcome": "Br leaves", "after_fs": 142, "steps_calculated": 67, "highest_rise_Å": 2.85, "kinetic_energy_along_the_normal_eV": 0.62, "binding_that_remains_eV": 0.34, "spare_eV": 0.26, "gained_by_changes_of_spin_state_eV": 0.03, "drift_of_the_total_energy_%_of_the_kick": 0.5}, {"kick_eV": 5.264, "outcome": "Br leaves", "after_fs": 126, "steps_calculated": 58, "highest_rise_Å": 2.88, "kinetic_energy_along_the_normal_eV": 1.02, "binding_that_remains_eV": 0.35, "spare_eV": 0.66, "gained_by_changes_of_spin_state_eV": 0.02, "drift_of_the_total_energy_%_of_the_kick": 0.2}], "the_slowest_flight_that_left": {"about": "In r²SCAN, after the kick of 4.904 eV. The rise, the kinetic energy and the pull are along the normal, for the centre of mass of the kicked atoms with any ligands that hung on them, less any that have broken away. Their moment is that within the PAW spheres, which hold only part of it.", "columns": ["fs", "rise_Å", "kinetic_energy_eV", "the_cell's_potential_energy_eV", "pull_back_eV_per_Å", "moment_μB"], "rows": [[16.19, 0.54, 3.99, 0.84, 2.35, 0.0], [33.79, 1.04, 2.83, 1.81, 2.2, 0.0], [53.59, 1.51, 1.87, 2.72, 1.9, 0.0], [82.19, 2.03, 1.04, 3.68, 1.23, 0.0], [115.19, 2.51, 0.74, 4.08, 0.46, 0.43]], "hardest_pull_eV_per_Å": 2.38, "at_a_rise_of_Å": 0.6, "as_Br_comes_clear": {"angle_from_the_normal_deg": 2, "kinetic_energy_of_its_sideways_motion_eV": 0.0, "kinetic_energy_of_the_slab_eV": 0.35, "largest_move_of_an_atom_of_the_slab_Å": 0.57}}, "least_energy_of_a_particle_that_could_give_the_kick": {"about": "By the kinematics of one elastic head-on collision, from the r²SCAN threshold. They hold only for one direct hit from behind the atom, as by an electron that has crossed a thin foil, and aren't thresholds for a plasma's ions.", "an_ion_eV": {"He": 25.6, "Ne": 7.22, "Ar": 5.23, "Kr": 4.65, "Xe": 4.94}, "an_electron_keV": 148.0}, "tests_of_the_method": {"The frozen removal energy in r²SCAN on a Γ-centred 3×3 mesh": {"eV": 3.55, "difference_eV": 0.0, "difference_%": 0.0}}, "structure": {"about": "In Å, with atoms counted from 0.", "cell": [[11.531, 0.0, 0.0], [-5.766, 9.986, 0.0], [0.0, 0.0, 24.8]], "symbols": ["Si", "Si", "Si", "Si", "Si", "Si", "Si", "Si", "Si", "Si", "Si", "Si", "Si", "Si", "Si", "Si", "Si", "Si", "H", "H", "H", "H", "H", "H", "H", "H", "H", "Si", "Si", "Si", "Si", "Si", "Si", "Si", "Si", "Si", "Si", "Si", "Si", "Si", "Si", "Si", "Si", "Si", "Si", "Si", "Si", "Si", "Si", "Si", "Si", "Si", "Si", "Si", "Si", "Si", "Si", "Si", "Si", "Si", "Si", "Si", "Si", "H", "H", "H", "Br", "Br", "Br", "Br", "Br", "Br"], "positions": [[1.922, 7.767, 3.496], [5.766, 1.11, 3.496], [3.844, 4.438, 3.496], [5.766, 7.767, 3.496], [9.609, 1.11, 3.496], [7.687, 4.438, 3.496], [-1.922, 7.767, 3.496], [1.922, 1.11, 3.496], [0.0, 4.438, 3.496], [0.0, 6.658, 4.28], [3.844, 0.0, 4.28], [1.922, 3.329, 4.28], [3.844, 6.658, 4.28], [7.687, 0.0, 4.28], [5.766, 3.329, 4.28], [-3.844, 6.658, 4.28], [0.0, 0.0, 4.28], [-1.922, 3.329, 4.28], [1.922, 7.767, 2.0], [5.766, 1.11, 2.0], [3.844, 4.438, 2.0], [5.766, 7.767, 2.0], [9.609, 1.11, 2.0], [7.687, 4.438, 2.0], [-1.922, 7.767, 2.0], [1.922, 1.11, 2.0], [0.0, 4.438, 2.0], [3.844, 6.658, 6.623], [7.685, 0.002, 6.633], [5.765, 3.33, 6.632], [-3.844, 6.658, 6.632], [-5.765, 9.987, 6.623], [-1.924, 3.331, 6.633], [-0.002, 6.659, 6.633], [3.843, 0.001, 6.632], [1.922, 3.329, 6.623], [1.922, 5.548, 7.404], [0.0, 8.877, 7.428], [3.841, 2.221, 7.413], [5.763, 5.55, 7.413], [3.844, 8.877, 7.404], [7.687, 2.22, 7.428], [-1.922, 5.549, 7.428], [-3.846, 8.878, 7.413], [0.001, 2.22, 7.404], [5.75, 5.557, 9.762], [3.858, 8.869, 9.754], [7.688, 2.219, 9.796], [-1.921, 5.548, 9.796], [-3.859, 8.886, 9.762], [0.014, 2.211, 9.754], [1.936, 5.54, 9.753], [0.001, 8.876, 9.796], [3.828, 2.228, 9.762], [3.846, 4.437, 10.554], [1.938, 7.758, 10.517], [5.746, 1.121, 10.53], [7.667, 4.45, 10.531], [5.768, 7.766, 10.554], [9.626, 1.1, 10.517], [0.017, 4.429, 10.517], [-1.942, 7.779, 10.53], [1.924, 1.108, 10.554], [3.838, 4.443, 12.044], [5.76, 7.771, 12.044], [1.916, 1.113, 12.044], [7.564, 4.512, 12.764], [5.642, 1.183, 12.764], [0.128, 4.366, 12.75], [-2.045, 7.84, 12.764], [2.05, 7.695, 12.75], [9.737, 1.038, 12.75]], "held_atoms": [0, 1, 2, 3, 4, 5, 6, 7, 8, 9, 10, 11, 12, 13, 14, 15, 16, 17, 18, 19, 20, 21, 22, 23, 24, 25, 26], "kicked_atoms": [66], "direction_of_the_kick": [0, 0, 1], "moves_of_over_0.2_Å_by_the_end_of_the_trial_at_4.904_eV": {"Si 39": [0.02, -0.01, 0.27], "Si 45": [0.08, -0.04, 0.31], "Si 47": [0.01, 0.12, 0.17], "Si 48": [-0.1, -0.06, 0.17], "Si 57": [0.03, -0.01, 0.57], "Br 66": [0.04, -0.01, 2.85]}}, "run_times": ["r²SCAN relaxation in VASP (72 atoms): 199 s on 32 vCPUs (AMD EPYC).", "single point in VASP (r²SCAN), 7 runs (71 to 72 atoms): 61 to 601 s each on 32 vCPUs (AMD EPYC, Intel Xeon).", "single points of a free atom or molecule in VASP, in several spin states (r²SCAN) (1 atoms): 54 s on 16 vCPUs (AMD EPYC).", "a leg of a r²SCAN trajectory in VASP, 6 runs (72 atoms): 1,432 to 4,796 s each on 32 vCPUs (AMD EPYC).", "single points in VASP (r²SCAN, r²SCAN+rVV10, PBEsol, RPBE), 2 runs (71 to 72 atoms): 135 to 245 s each on 32 vCPUs (AMD EPYC).", "single points of a free atom or molecule in VASP, in several spin states (r²SCAN, r²SCAN+rVV10, PBEsol, RPBE) (1 atoms): 83 s on 16 vCPUs (AMD EPYC).", "r²SCAN single point in VASP, with Bader's charges by critic2 (72 atoms): 102 s on 32 vCPUs (AMD EPYC).", "single points in VASP (r²SCAN, HSE06), 2 runs (71 to 72 atoms): 1,056 to 1,776 s each on 32 vCPUs (AMD EPYC).", "single points of a free atom or molecule in VASP, in several spin states (r²SCAN, HSE06) (1 atoms): 62 s on 16 vCPUs (Intel Xeon)."]}